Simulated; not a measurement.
{"formula": "CdZnSe2", "space_group": "P3m1", "property": "point defect", "of": {"defect": "Zn vacancy"}, "method": {"name": "HSE06 supercell at one k-point, with the atoms held where r²SCAN+rVV10 left them after a search in PBEsol, and corrected for its size", "program": "VASP 6.6.1, with our DFT code for the band gap and the permittivities, and pydefect 0.10.1 for the correction", "known_error": "This sort of defect wasn't checked systematically, but donors' levels deeper than 0.1 eV were 0.3 eV from measured ones on average, and anion vacancies' 0.5 eV; it binds localised holes less deeply than our study in r²SCAN, by up to 2 eV in the widest gaps."}, "notes": ["Charges from +4 to −2 were calculated, in a supercell of 48 atoms whose images lie 10.7 Å apart. There, at one mean-value k-point, away from Γ, VASP relaxed 31 defect structures with PBEsol, and then, with r²SCAN+rVV10, the best at each charge that the defect held. A relaxation stops, often at its first step in the second functional, once it is predicted to gain under 4 meV more in the first or 8 meV in the second, and that gain is counted. One that runs out of steps may have up to 50 meV left. The size correction (after Kumagai and Oba) uses a static permittivity of 9.5 to 9.7 by axis.", "VASP then ran HSE06 on six of the defect's structures and on the perfect cell, with the atoms held. Those are the states that were stable in r²SCAN or might become so, and the hybrid hasn't tested any other charge. The valence-band top is the perfect cell's highest level, moved by r²SCAN's step from its k-point to the true top, and the gap of 1.8 eV is HSE06's by our DFT code.", "The remaining notes are on the crystal's structure and ground state.", "The gap in r²SCAN+rVV10 is typically 20 to 30% too narrow, by our tests."], "caution": "Some of these results are doubtful; see the notes after them.", "values": {"host_band_gap_eV": 1.76, "stable_charges": [2, 0, -2], "further_charges_may_be_stable": true, "transition_levels": [{"charges": "+2/0", "above_valence_band_eV": 0.25, "below_conduction_band_eV": 1.51}, {"charges": "0/-2", "above_valence_band_eV": 0.61, "below_conduction_band_eV": 1.15}]}, "structure": {"cell": {"a": 4.13, "c": 6.857}, "sites": [["Cd", "1a", 0, 0, 0], ["Zn", "1b", "1/3", "2/3", 0.492], ["Se", "1a", 0, 0, 0.3836], ["Se", "1b", "1/3", "2/3", 0.8476]], "relaxed_in": "r²SCAN+rVV10", "starting_structure": "a calculated one from the Open Quantum Materials Database"}, "ground_state": {"method": "r²SCAN+rVV10", "program": "our DFT code", "energy_above_hull_meV_per_atom": 29, "magnetic_order": "none"}, "notes_on_the_results": {"notes": ["As the Fermi level rises through the gap, the defect's charge goes from +2 to 0, then −2. (+2/0) lies 0.25 eV above the valence-band top and 1.51 eV below the conduction-band bottom. It takes more than one electron at once (negative U), and there the charge +1 lies 0.59 eV higher. (0/−2) lies 0.61 eV above the valence-band top and 1.15 eV below the conduction-band bottom. It takes more than one electron at once, but there the charge −1 lies 0.06 eV higher, so near that a negative U isn't shown.", "Counting from the valence-band top, the study from r²SCAN+rVV10's energies, in the same gap, has (+2/0) at 0.15 eV; (0/−1) unsettled at 0.17 eV; (−1/−2) at 0.69 eV. That study's energy at a charge of −1 isn't plain r²SCAN's, whose self-interaction tends to spread a carrier. The trapped hole's energy is taken from its orbital, as calculated in the same structure without that carrier.", "At a charge of −2, its 4 nearest Se (at first 2.44 to 2.50 Å away) move about 0.1 Å inwards. At a charge of 0, its 4 nearest Se (at first 2.44 to 2.50 Å away) move by 0.1 to 0.5 Å inwards, and two Se have formed a bond of 2.42 Å. At a charge of +2, one Se atom nearby moves 2.9 Å, into the empty site, and then has 3 Se at 2.60 to 2.63 Å.", "With self-interaction taken out, the study in r²SCAN traps a hole 0.69 eV from the valence-band top, at a charge of −1. Methods can differ by half an eV or more on such a carrier, even on one structure.", "At a charge of 0 or above, the vacancy's holes can bond the anions around it in many ways. So further starting structures brought those anions together, or moved one towards the empty site. The most promising new structures, if any, were also relaxed in r²SCAN+rVV10, and count where it finds them clearly lower. A still lower one isn't ruled out. That near the valence-band top, and at so high a charge, (+2/0) may not lie in the gap at all, given the error of the correction for the cell's size.", "At a charge of +2 it has in effect become Se on Zn's site beside a vacancy of Se. No barrier to that change was calculated, so a plain vacancy may persist, with other levels. Only the nearest neighbours are listed, so longer bonds may be left out.", "The remaining notes are on the crystal's structure and ground state.", "Another structure of this formula, one built by analogy in space group I-42d, lies 25 meV per atom below the crystal."]}, "run_times": {"this_property": ["Our DFT code, r²SCAN single point, 2 runs (4 atoms): 5 s (144 k-points) and 8 s (450 k-points) on 4 vCPUs (AMD EPYC).", "Our DFT code, r²SCAN single point with band energies, 2 runs (4 atoms, 144 k-points): 7 s (bands at 4 k-points) and 10 s (bands at 82 k-points) on 4 vCPUs (AMD EPYC).", "Our DFT code, HSE06 single point (4 atoms, 196 k-points): 22 s on 16 vCPUs (Intel Xeon).", "Our DFT code, r²SCAN single point with band energies (4 atoms, 240 k-points, bands at 4 k-points): 9 s on 4 vCPUs (Intel Xeon).", "Our DFT code, r²SCAN DFPT Γ-point phonons, permittivity and Born charges with their ground state (4 atoms, 288 k-points, 648-point k-mesh for the density and further k-points of its own for the field's response): 41 s on 16 vCPUs (Intel Xeon).", "pydefect, finite-size charge corrections, 40 runs: 1 to 4 s each on 4 vCPUs, summing to 1.7 min.", "Its runs, timed or not, include those on the perfect crystal, and the semilocal search for the defect's structures."]}}